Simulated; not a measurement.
{"formula": "Tl2Ac2HfS6", "space_group": "C2/m", "property": "refractive index and optical absorption", "method": {"name": "r²SCAN+rVV10 by independent particles, moved to HSE06's gap, without excitons, local fields, phonons or spin–orbit coupling", "program": "dft", "known_error": "In our tests on 54 crystals with direct gaps over 1.2 eV, it missed the refractive index measured below the gap by 3% on average, while Abbe numbers were about a quarter too high, and absorption near the edge was often only half the measured."}, "notes": ["If p, d or f levels of Tl form a band edge, spin–orbit coupling mixes them, which can brighten a weak or forbidden transition, though not one that parity forbids, and can shrink the spread between polarisations.", "The onsets share the error of HSE06's gap. In our tests on 150 semiconductors to which it gave 1 to 4 eV, HSE06 missed the measured gap by 0.3 eV on average, and was up to about 1 eV too narrow in ionic ones.", "Coordinates of k are in the reciprocal axes of the conventional cell.", "The remaining notes are on the crystal's structure and ground state.", "The gap in r²SCAN+rVV10 is typically 20 to 30% too narrow, by our tests."], "caution": "Some of these results are doubtful; see the notes after them.", "structure": {"cell": {"a": 7.332, "b": 12.443, "c": 7.643, "beta": 108.4}, "sites": [["Tl", "4g", 0, 0.1687, 0], ["Ac", "4h", 0, 0.3344, 0.5], ["Hf", "2c", 0, 0, 0.5], ["S", "4i", 0.2172, 0, 0.2909], ["S", "8j", 0.2146, 0.147, 0.7001]], "relaxed_in": "r²SCAN+rVV10", "starting_structure": "a calculated one from the Alexandria database"}, "values": {"refractive_index_at_long_wavelengths": 2.46, "electronic_permittivity": 6.08, "refractive_index_at_589_nm": 2.65, "refractive_index_at_589_nm_by_polarisation": {"nearly perpendicular to the bc plane": 2.59, "along b": 2.67, "at 6° from c": 2.7}, "birefringence_at_long_wavelengths": 0.057, "birefringence_at_589_nm": 0.108, "abbe_number": null, "onset_of_direct_absorption_at_1_per_μm_eV": 2.97, "onset_above_band_gap_eV": 0.67, "onset_of_direct_absorption_at_10_per_μm_eV": 3.47, "direct_absorption_at_589_nm_per_μm": 0, "efficiency_of_an_ideal_solar_cell_0.5_μm_thick_by_direct_absorption_percent": 3.8}, "ground_state": {"method": "r²SCAN+rVV10", "program": "dft", "energy_above_hull_meV_per_atom": 114, "magnetic_order": "none"}, "notes_on_the_results": {"notes": ["Every transition is moved up by 0.44 eV, which makes the least direct gap 2.81 eV, as in HSE06. The band gap in HSE06 is 2.30 eV, and without phonons nothing is absorbed between the two.", "The transition across r²SCAN+rVV10's least direct gap, at a point near k = (0.63, 0, 0.06), is forbidden or nearly so: its Kane energy 2|p|²/m is under 0.01 eV. The first transition at that point whose mean Kane energy is 1 eV or more lies 0.53 eV higher.", "Some polarisation reaches 1 per μm at 2.95 eV, and at 3.30 eV all of them do, a spread of 0.35 eV. The first polarisation lies perpendicular to the ab plane and the last nearly perpendicular to the bc plane, 79° apart.", "Up to 10 eV, the mean ε₂, smoothed by 0.1 eV, has a peak of 8.8 at 5.5 eV.", "The mean index rises by 0.1807 from 656 to 486 nm, for an Abbe number of 9.2, which doesn't count, since with phonons the crystal would absorb some of that light across its indirect gap.", "Sunlight (AM1.5G) offers 9.0 mA/cm² above the band gap of 2.30 eV, of which a film 500 nm thick on a mirror, with no reflection at its front, absorbs 2.1 by direct transitions. With only the radiative loss of a perfect absorber with that gap, a film's efficiency would be 3.8%. With so indirect a gap a real film also absorbs with a phonon's help, as silicon does, and could be far more efficient.", "Spin–orbit coupling, which is left out, narrows the least direct gap by 0.06 eV, and may move the onsets by as much."]}, "run_times": {"this_property": ["HSE06 single point with band energies (11 atoms, 30 k-points, bands at 7 k-points): 52 s on 32 vCPUs (Intel Xeon).", "r²SCAN+rVV10 single point with independent-particle optics, 2 runs (11 atoms, 60 k-points): 74 s (1 k-point for the optics, 51 empty bands) and 25 min (88 empty bands, k·p interpolation between the k-points) on 4 vCPUs (Intel Xeon).", "Together these used 2.2 vCPU-hours."]}}